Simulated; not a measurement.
{"formula": "BiIrF8", "space_group": "P2_1/m", "property": "band gap and magnetic moments under pressure", "method": {"name": "r²SCAN+rVV10, from cells of slightly less and more volume with the shape and atoms relaxed, at 0 K", "program": "dft", "known_error": "In our tests of r²SCAN on nine mostly stiff crystals without moments, the gap's dE/d ln V was on average 1.0 eV from the measured one and its dE/dP 7 meV per GPa, though a soft crystal's error per GPa can be many times that, and those tests say nothing of a magnet's slopes."}, "notes": ["The slopes leave out spin–orbit coupling, which can change them.", "The remaining notes are on the crystal's structure and ground state.", "Without a U, the gap in r²SCAN+rVV10 of a compound with moments on an open d shell can be several times too narrow.", "The magnetic orders were compared without spin–orbit coupling, which is strong on Ir, and can change which is lowest.", "r²SCAN+rVV10 can choose the wrong magnetic order, or give one to a crystal that really has none."], "values": {"gap_slope_with_pressure_meV_per_GPa": -40.2, "gap_slope_with_log_volume_eV": 1.32, "least_direct_gap_slope_with_log_volume_eV": 1.32, "log_moment_slope_with_log_volume": 0.06, "hydrostatic_bulk_modulus_GPa": 32.9}, "structure": {"cell": {"a": 6.268, "b": 6.779, "c": 7.02, "beta": 106.42}, "sites": [["Bi", "2e", 0.0719, 0.25, 0.4335], ["Ir", "2e", 0.6986, 0.25, 0.8106], ["F", "2e", 0.445, 0.25, 0.8993], ["F", "2e", 0.5038, 0.25, 0.5486], ["F", "2e", 0.8947, 0.25, 0.0759], ["F", "2e", 0.9732, 0.25, 0.729], ["F", "4f", 0.1996, 0.5368, 0.6063], ["F", "4f", 0.2906, 0.0229, 0.1928]], "relaxed_in": "r²SCAN+rVV10", "starting_structure": "a guess, made by putting other elements into another crystal's structure, and relaxing or resizing it with learned potentials"}, "ground_state": {"method": "r²SCAN+rVV10", "program": "dft", "energy_above_hull_meV_per_atom": 8, "band_gap_eV": 0.55, "band_gap_with_spin_orbit_eV": 0.65, "magnetic_order": "antiferromagnetic"}, "notes_on_the_results": {"notes": ["With 2% less and more volume (steps of 0.02 in ln V), and the shape and atoms relaxed, in the same magnetic order, the pressure changes by +0.71 and −0.61 GPa, which is a bulk modulus of 32.9 GPa. Each 1% of volume changes a by 0.43%, b by 0.48% and c by 0.20%, and the angles too.", "The r²SCAN+rVV10 gap changes by −27 meV when squeezed and by +26 meV when stretched, so dE/d ln V is 1.32 eV and dE/dP is −40.2 meV per GPa.", "The gap stays direct, so the least direct gap has nearly the same slope.", "The integral of the spin density's size, which is 0.21 μB per atom, changes by −0.12% when squeezed and by +0.11% when stretched, so d ln m/d ln V is 0.06."]}, "run_times": {"this_property": ["r²SCAN+rVV10 relaxation in a fixed cell, 9 runs (20 atoms, 150 k-points, spin-polarised): from 58 s (4 steps) to 2.0 min (8 steps) on 16 vCPUs (AMD EPYC), summing to 12 min.", "r²SCAN+rVV10 single point with band energies, 3 runs (20 atoms, 150 k-points, bands at 63 k-points, spin-polarised): 37 to 44 s each on 16 vCPUs (AMD EPYC), summing to 2.1 min.", "Together these used 3.8 vCPU-hours."]}}